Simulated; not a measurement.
{"formula": "Au5SnSb2", "space_group": "P2_1/m", "property": "Bader charges", "method": {"name": "r²SCAN, with Bader's analysis of the density", "program": "our DFT code", "known_error": "In our tests on over 100 crystals, our DFT code's and VASP's mean charges of an element differed by 0.01 e in the median, and by about 0.3 e at most, in perchlorates, where our DFT code's match a calculation with all the electrons."}, "notes": ["Sites are numbered by element in the order of the structure's list, and are given only where an element's atoms differ by 0.05 e or more.", "A Bader charge is not an oxidation state: in a salt it's usually smaller, and in an alloy it also counts how the atoms share the space.", "Our own script averages the atoms' charges, and gives any maximum of the density on a bond between two like atoms of a non-metal or metalloid to those atoms.", "Electrons between the atoms, as in an electride, count as an atom's unless the density has a maximum there.", "The values leave out spin–orbit coupling."], "structure": {"cell": {"a": 4.262, "b": 12.258, "c": 6.981, "beta": 101.3}, "sites": [["Au", "2e", 0.0165, 0.25, 0.1779], ["Au", "4f", 0.2372, 0.082, 0.9585], ["Au", "4f", 0.2688, 0.1366, 0.5649], ["Sn", "2e", 0.8323, 0.25, 0.7729], ["Sb", "4f", 0.3332, 0.5805, 0.6907]], "relaxed_in": "r²SCAN", "starting_structure": "a calculated one from the Alexandria database"}, "values": {"mean_charges_e": {"Au": -0.4, "Sn": 0.81, "Sb": 0.6}, "charges_of_unlike_sites_e": {"Au1": -0.34, "Au2": -0.34, "Au3": -0.49}, "mean_basin_volumes_Å3": {"Au": 22.8, "Sn": 20.5, "Sb": 22.2}}, "ground_state": {"method": "r²SCAN", "program": "our DFT code", "energy_above_hull_meV_per_atom": 42, "magnetic_order": "none"}, "run_times": {"this_property": ["Our DFT code, r²SCAN single point with Bader charges (16 atoms, 240 k-points): 39 s on 16 vCPUs (AMD EPYC)."]}}